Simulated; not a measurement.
{"formula": "Mg14CoMnO16", "space_group": "P4/mmm", "property": "magnetic ordering temperature, exchange couplings and magnons", "method": {"name": "r²SCAN linear response, with a classical Monte Carlo", "program": "The DFT code and UppASD 6.0.2", "known_error": "On insulators it came within a fifth of the measured ordering temperature for 10 of 16 in our first test, but within a quarter for only 3 of 11 in a second, where it gave 0.5 to 5 times the measured one."}, "notes": ["The spins are turned slightly, with all the electrons free to relax, and the energy is mapped on E = −Σ J e·e over pairs of unit vectors, so a positive J favours parallel spins.", "The magnons are from linear spin-wave theory without anisotropy.", "The response is on a k-mesh of 54 points, with 652 empty bands and a smearing of 0.05 eV.", "The response leaves out the U with which the crystal was relaxed.", "The Curie–Weiss temperature is much rougher than an ordering temperature, and can have the wrong sign where couplings compete.", "A coupling's neighbours are the number of such pairs that an atom of its first site has, on average.", "For Cr, Mn, Fe and Ni, r²SCAN's couplings are about 1.1 to 1.7 times too strong (judging by Alaei et al., arXiv:2504.15764). Classical spins order too low, which partly hides that in the temperature.", "The remaining notes are on the crystal's structure and ground state.", "In our tests on oxides, the gap in r²SCAN with a U missed measured ones by 0.5 eV on average, and was about as often too wide as too narrow.", "r²SCAN+U can choose the wrong magnetic order, or give one to a crystal that really has none."], "caution": "The crystal's structure or ground state is in some doubt; see the notes after the results.", "structure": {"cell": {"a": 8.454, "c": 4.227}, "sites": [["Mg", "2e", 0, 0.5, 0.5], ["Mg", "4k", 0.2488, 0.2488, 0.5], ["Mg", "4l", 0.2497, 0, 0], ["Mg", "4n", 0.2477, 0.5, 0], ["Co", "1b", 0, 0, 0.5], ["Mn", "1d", 0.5, 0.5, 0.5], ["O", "1a", 0, 0, 0], ["O", "1c", 0.5, 0.5, 0], ["O", "2f", 0, 0.5, 0], ["O", "4j", 0.2499, 0.2499, 0], ["O", "4m", 0.2519, 0, 0.5], ["O", "4o", 0.2428, 0.5, 0.5]], "relaxed_in": "r²SCAN+U (U = 2.3 eV on Co and 1.7 eV on Mn)", "starting_structure": "a calculated one from the Materials Project"}, "values": {"neel_temperature_K": 55, "mean_field_temperature_K": 178, "curie_weiss_temperature_K": -165, "model_keeps_the_order": true, "magnon_bandwidth_meV": 33, "fastest_magnon_speed_km_per_s": 14, "slowest_magnon_speed_km_per_s": 3.1, "mean_spins_with_what_they_induce_μB": {"Co": 2.94, "Mn": 4.95}, "chief_couplings": [{"pair": "Co–Co", "distance_Å": 4.23, "neighbours": 2, "spins": "opposed", "J_meV": -22.0}, {"pair": "Mn–Mn", "distance_Å": 4.23, "neighbours": 2, "spins": "opposed", "J_meV": -19.9}, {"pair": "Co–Mn", "distance_Å": 5.98, "neighbours": 4, "spins": "opposed", "J_meV": -0.6}]}, "ground_state": {"method": "r²SCAN+U", "program": "dft", "energy_above_hull_meV_per_atom": 9, "magnetic_order": "antiferromagnetic"}, "notes_on_the_results": {"notes": ["In this calculation it is an insulator.", "All of one atom's couplings add up to: Co +47.6, Mn +42.5 meV. In such a sum each counts as positive where it favours this order. The model fades them out between 7 and 14 Å, and each sum is of the faded ones, though the chief couplings are given whole. In the model, parallel spins lie 44 meV per spin above this order, with the structure held.", "In the model this order is stable against every small turn, so no spiral, canting or other order lies lower.", "With the same couplings, quantum spins that all had one S would have mean-field and Curie–Weiss temperatures (S + 1)/S times as large as these classical ones. But the model's moments differ in size, and if the real spins do too, no such factor holds.", "The remaining notes are on the crystal's structure and ground state.", "The lowest calculated mixture of competing phases rests on the fitted energy of Co, with which that metal's compounds are usually off by 0.1 eV for each of its atoms, and seldom by over 0.3. Alloys and other metal-rich compounds of Co are left out in r²SCAN+U, and one of them might lower the mixture."]}, "run_times": {"this_property": ["r²SCAN single point (64 atoms, 30 k-points, spin-polarised, light settings): 57 s on 16 vCPUs (AMD EPYC).", "r²SCAN single point with exchange couplings (64 atoms, 54 k-points, spin-polarised): 35 min on 32 vCPUs (AMD EPYC).", "UppASD, classical Heisenberg Monte Carlo temperature scan with the model's ground state and spin waves (4 spins and 132 couplings per cell, supercells of some thousands of spins): 31 s on 16 vCPUs (AMD EPYC).", "Together these used 19 vCPU-hours."]}}